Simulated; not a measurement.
{"formula": "FrK2VO4", "space_group": "I-42m", "property": "effective masses", "method": {"name": "r²SCAN+U without spin–orbit coupling or phonons, as the bare bands' conductivity masses, averaged over each edge's carriers at 300 K", "program": "The DFT code and BoltzTraP2 26.3.1", "known_error": "We have no test on bands as narrow as its holes', whose masses depend strongly on the functional and the U, and whose real carriers often hop as small polarons."}, "notes": ["A carrier's mass is the harmonic mean over directions.", "The distance to the next band is the least at one k-point, among the states within 0.1 eV of the edge.", "Spin–orbit coupling on its heavy atoms can change the masses markedly.", "Coordinates of k are in the reciprocal axes of the conventional cell.", "The remaining notes are on the crystal's structure and ground state.", "Nearly all the compounds of Fr from which the hull is built are copies of like elements' compounds, so a missing competing phase is likelier than usual.", "In our tests on oxides, the gap in r²SCAN with a U missed measured ones by 0.5 eV on average, and was about as often too wide as too narrow."], "caution": "Some of these results are doubtful; see the notes after them.", "structure": {"cell": {"a": 6.417, "c": 7.953}, "sites": [["Fr", "2a", 0, 0, 0], ["K", "4d", 0, 0.5, 0.25], ["V", "2b", 0, 0, 0.5], ["O", "8i", 0.1557, 0.1557, 0.3764]], "relaxed_in": "r²SCAN+U (U = 1 eV on V)", "starting_structure": "a guess, made by putting other elements into another crystal's structure, with its cell estimated from like compounds, by learned potentials and a fit to DFT's volumes"}, "values": {"electron_mass_mₑ": 1.9, "electron_masses_by_direction_mₑ": {"in the ab plane": 1.4, "along c": 7.2}, "electron_density_of_states_mass_mₑ": 2.9, "effective_density_of_conduction_states_at_300_K_per_cm3": 1.3e+20, "conduction_bottom_at": "Γ", "distance_to_the_next_conduction_band_eV": 0.03, "hole_mass_mₑ": 4.3, "hole_masses_by_direction_mₑ": {"in the ab plane": 3.8, "along c": 5.8}, "hole_density_of_states_mass_mₑ": 6.7, "effective_density_of_valence_states_at_300_K_per_cm3": 4.4e+20, "valence_top_at": "Γ", "distance_to_the_next_valence_band_eV": 0.0}, "ground_state": {"method": "r²SCAN+U", "program": "dft", "energy_above_hull_meV_per_atom": 17, "magnetic_order": "none"}, "notes_on_the_results": {"notes": ["Two bands meet at the valence top, to within 5 meV.", "With spin–orbit coupling the conduction bottom is at the zone-boundary point k = (0, 0, 1), so the electrons' masses may differ from these."]}, "run_times": {"this_property": ["r²SCAN+U single point with band energies, 2 runs (8 atoms, 6×6×6 k-mesh): 24 s (bands at 40 k-points) and 38 s (bands at 138 k-points) on 4 vCPUs (Intel Xeon).", "r²SCAN+U single point with band energies, 3 runs (8 atoms, 6×6×6 k-mesh): from 19 s (bands at 179 k-points) to 28 s (bands at 320 k-points) on 16 vCPUs (Intel Xeon), summing to 75 s.", "BoltzTraP2, band interpolation and Boltzmann transport (8 atoms, 6 bands, 325 irreducible k-points): 7 s on 4 vCPUs (Intel Xeon).", "Together these used 25 vCPU-minutes."]}}